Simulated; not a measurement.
{"formula": "Y3Pd3InAl2", "space_group": "Amm2", "property": "Bader charges", "method": {"name": "r²SCAN, with Bader's analysis of the density", "program": "our DFT code", "known_error": "In our tests on over 100 crystals, our DFT code's and VASP's mean charges of an element differed by 0.01 e in the median, and by about 0.3 e at most, in perchlorates, where our DFT code's match a calculation with all the electrons."}, "notes": ["Sites are numbered by element in the order of the structure's list, and are given only where an element's atoms differ by 0.05 e or more.", "A Bader charge is not an oxidation state: in a salt it's usually smaller, and in an alloy it also counts how the atoms share the space.", "Our own script averages the atoms' charges, and gives any maximum of the density on a bond between two like atoms of a non-metal or metalloid to those atoms.", "Electrons between the atoms, as in an electride, count as an atom's unless the density has a maximum there."], "structure": {"cell": {"a": 3.949, "b": 12.589, "c": 7.431}, "sites": [["Y", "2a", 0, 0, 0], ["Y", "4d", 0, 0.2087, 0.3821], ["Pd", "2a", 0, 0, 0.6106], ["Pd", "4e", 0.5, 0.1713, 0.082], ["In", "2b", 0.5, 0, 0.3436], ["Al", "4e", 0.5, 0.1208, 0.7114]], "relaxed_in": "r²SCAN", "starting_structure": "a calculated one, made by putting other elements into a structure from the Materials Project or the Crystallography Open Database and relaxing it with the learned potential PET-OMat"}, "values": {"mean_charges_e": {"Y": 1.67, "Pd": -2.04, "In": -0.34, "Al": 0.73}, "charges_of_unlike_sites_e": {"Pd1": -2.37, "Pd2": -1.88}, "mean_basin_volumes_Å3": {"Y": 15.7, "Pd": 28.1, "In": 24.0, "Al": 14.7}}, "ground_state": {"method": "r²SCAN", "program": "our DFT code", "energy_above_hull_meV_per_atom": 12, "magnetic_order": "none"}, "run_times": {"this_property": ["Our DFT code, r²SCAN single point with Bader charges (9 atoms, 480 k-points): 35 s on 4 vCPUs (AMD EPYC)."]}}